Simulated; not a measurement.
{"formula": "C14H13CuN3OS", "space_group": "P-1", "property": "electric field gradients and quadrupole couplings", "method": {"name": "r²SCAN+rVV10", "program": "dft", "known_error": "In our tests on 74 crystals, none a known magnet or with a U, 83 quadrupole couplings lay typically 10% from the measured ones, but small ones can be far off, and in four salts with nearly degenerate d orbitals Fe's Mössbauer splittings were mostly 1.6 to 3 times too large."}, "notes": ["The gradients are for atoms at rest. Vzz is the tensor's principal value of largest size. A coupling is the size of eQVzz/h, for the isotope's tabulated quadrupole moment Q (Stone, IAEA, INDC(NDS)-0833, 2021). A site's number counts its element's sites in the structure's order.", "The gradients are those of the magnetic state, whose order, uneven filling of the orbitals or slight distortion can give a site a gradient or an asymmetry that the structure's symmetry forbids. Where it makes a site's atoms differ, the largest is given. An NQR line leaves out the hyperfine field of that order, which would split it.", "Our tests had no ²H, and no ¹⁴N in a molecule. Where water or a CH₃, NH₃ or NH₄ group turns, a measured coupling is an average, and can be far smaller.", "The remaining notes are on the crystal's structure and ground state.", "r²SCAN binds monovalent Cu in oxides too weakly against divalent Cu and the metal, by about 0.1 eV for each Cu atom in our test against measurement. So it makes Cu₂O unstable against CuO and Cu, though the real one is stable.", "Without a U, the gap in r²SCAN+rVV10 of a compound with moments on an open d shell can be several times too narrow.", "r²SCAN+rVV10 can choose the wrong magnetic order, or give one to a crystal that really has none."], "caution": "Some of these results are doubtful; see the notes after them.", "values": {"sites": {"N1": {"Vzz_1e21_V_per_m2": -1.96, "asymmetry": 0.27, "isotope": "14N", "quadrupole_coupling_size_MHz": 0.968, "highest_NQR_line_MHz": 0.791}, "N2": {"Vzz_1e21_V_per_m2": -3.83, "asymmetry": 0.97, "isotope": "14N", "quadrupole_coupling_size_MHz": 1.9, "highest_NQR_line_MHz": 1.88}, "N3": {"Vzz_1e21_V_per_m2": -5.77, "asymmetry": 0.45, "isotope": "14N", "quadrupole_coupling_size_MHz": 2.85, "highest_NQR_line_MHz": 2.46}, "H1": {"Vzz_1e21_V_per_m2": 2.9, "asymmetry": 0.06, "isotope": "2H", "quadrupole_coupling_size_MHz": 0.2, "highest_NQR_line_MHz": 0.153}, "H2": {"Vzz_1e21_V_per_m2": 2.84, "asymmetry": 0.06, "isotope": "2H", "quadrupole_coupling_size_MHz": 0.196, "highest_NQR_line_MHz": 0.15}, "H3": {"Vzz_1e21_V_per_m2": 3.32, "asymmetry": 0.11, "isotope": "2H", "quadrupole_coupling_size_MHz": 0.23, "highest_NQR_line_MHz": 0.179}, "H4": {"Vzz_1e21_V_per_m2": 3.14, "asymmetry": 0.11, "isotope": "2H", "quadrupole_coupling_size_MHz": 0.217, "highest_NQR_line_MHz": 0.169}, "H5": {"Vzz_1e21_V_per_m2": 2.87, "asymmetry": 0.06, "isotope": "2H", "quadrupole_coupling_size_MHz": 0.199, "highest_NQR_line_MHz": 0.152}, "H6": {"Vzz_1e21_V_per_m2": 2.99, "asymmetry": 0.09, "isotope": "2H", "quadrupole_coupling_size_MHz": 0.207, "highest_NQR_line_MHz": 0.16}, "H7": {"Vzz_1e21_V_per_m2": 2.73, "asymmetry": 0.09, "isotope": "2H", "quadrupole_coupling_size_MHz": 0.189, "highest_NQR_line_MHz": 0.146}, "H8": {"Vzz_1e21_V_per_m2": 2.85, "asymmetry": 0.06, "isotope": "2H", "quadrupole_coupling_size_MHz": 0.197, "highest_NQR_line_MHz": 0.151}, "H9": {"Vzz_1e21_V_per_m2": 2.86, "asymmetry": 0.05, "isotope": "2H", "quadrupole_coupling_size_MHz": 0.197, "highest_NQR_line_MHz": 0.151}, "H10": {"Vzz_1e21_V_per_m2": 2.63, "asymmetry": 0.04, "isotope": "2H", "quadrupole_coupling_size_MHz": 0.182, "highest_NQR_line_MHz": 0.138}, "H11": {"Vzz_1e21_V_per_m2": 2.7, "asymmetry": 0.05, "isotope": "2H", "quadrupole_coupling_size_MHz": 0.187, "highest_NQR_line_MHz": 0.142}, "H12": {"Vzz_1e21_V_per_m2": 2.66, "asymmetry": 0.06, "isotope": "2H", "quadrupole_coupling_size_MHz": 0.184, "highest_NQR_line_MHz": 0.14}, "H13": {"Vzz_1e21_V_per_m2": 2.69, "asymmetry": 0.03, "isotope": "2H", "quadrupole_coupling_size_MHz": 0.186, "highest_NQR_line_MHz": 0.14}, "Cu": {"Vzz_1e21_V_per_m2": -4.81, "asymmetry": 0.87, "Vzz_axis": "at 88° to its shortest bond (to N)", "isotope": "63Cu", "quadrupole_coupling_size_MHz": 25.6, "highest_NQR_line_MHz": 14.3}, "C1": {"Vzz_1e21_V_per_m2": 2.7, "asymmetry": 0.19}, "C2": {"Vzz_1e21_V_per_m2": 2.82, "asymmetry": 0.24}, "C3": {"Vzz_1e21_V_per_m2": 0.49, "asymmetry": 0.89}, "C4": {"Vzz_1e21_V_per_m2": -3.03, "asymmetry": 0.97}, "C5": {"Vzz_1e21_V_per_m2": 2.29, "asymmetry": 0.16}, "C6": {"Vzz_1e21_V_per_m2": 3.0, "asymmetry": 0.27}, "C7": {"Vzz_1e21_V_per_m2": 3.1, "asymmetry": 0.17}, "C8": {"Vzz_1e21_V_per_m2": 2.21, "asymmetry": 0.34}, "C9": {"Vzz_1e21_V_per_m2": 3.49, "asymmetry": 0.45}, "C10": {"Vzz_1e21_V_per_m2": -3.36, "asymmetry": 0.09}, "C11": {"Vzz_1e21_V_per_m2": 2.33, "asymmetry": 0.44}, "C12": {"Vzz_1e21_V_per_m2": 3.33, "asymmetry": 0.36}, "C13": {"Vzz_1e21_V_per_m2": 2.58, "asymmetry": 0.21}, "C14": {"Vzz_1e21_V_per_m2": 2.75, "asymmetry": 0.37}, "O": {"Vzz_1e21_V_per_m2": 11.8, "asymmetry": 0.55, "isotope": "17O", "quadrupole_coupling_size_MHz": 7.31, "highest_NQR_line_MHz": 2.08}, "S": {"Vzz_1e21_V_per_m2": 20.1, "asymmetry": 0.11, "isotope": "33S", "quadrupole_coupling_size_MHz": 33.7, "highest_NQR_line_MHz": 16.9}}}, "structure": {"cell": {"a": 7.666, "b": 8.191, "c": 10.42, "alpha": 92.48, "beta": 97.89, "gamma": 90.14}, "sites": [["N", "2i", 0.1127, 0.1746, 0.0093], ["N", "2i", 0.2205, 0.972, 0.2807], ["N", "2i", 0.2609, 0.8212, 0.0551], ["H", "2i", 0.0092, 0.529, 0.8288], ["H", "2i", 0.251, 0.5065, 0.3382], ["H", "2i", 0.2634, 0.6965, 0.0561], ["H", "2i", 0.2469, 0.854, 0.9606], ["H", "2i", 0.2881, 0.3901, 0.7948], ["H", "2i", 0.3067, 0.2191, 0.6021], ["H", "2i", 0.3123, 0.0893, 0.4518], ["H", "2i", 0.3873, 0.8012, 0.7385], ["H", "2i", 0.3941, 0.6266, 0.5415], ["H", "2i", 0.3879, 0.7728, 0.3067], ["H", "2i", 0.4365, 1.0167, 0.1012], ["H", "2i", 0.4964, 0.9663, 0.3346], ["H", "2i", 0.4608, 0.1762, 0.8825], ["Cu", "2i", 0.0527, 0.9177, 0.1324], ["C", "2i", 0.0155, 0.4516, 0.7425], ["C", "2i", 0.0354, 0.25, 0.5159], ["C", "2i", 0.0386, 0.1475, 0.3997], ["C", "2i", 0.1169, 0.8731, 0.6913], ["C", "2i", 0.1232, 0.6693, 0.4629], ["C", "2i", 0.1292, 0.5687, 0.3506], ["C", "2i", 0.1725, 0.3732, 0.7225], ["C", "2i", 0.1822, 0.2762, 0.6124], ["C", "2i", 0.1975, 0.0681, 0.3787], ["C", "2i", 0.2233, 0.271, 0.0504], ["C", "2i", 0.2724, 0.7894, 0.6654], ["C", "2i", 0.2747, 0.6916, 0.5568], ["C", "2i", 0.3913, 0.8979, 0.2732], ["C", "2i", 0.4209, 0.8925, 0.132], ["O", "2i", 0.1306, 0.9618, 0.7985], ["S", "2i", 0.38, 0.3969, 0.1064]], "relaxed_in": "r²SCAN+rVV10", "starting_structure": "a measured one from the Crystallography Open Database"}, "ground_state": {"method": "r²SCAN+rVV10", "program": "dft", "energy_above_hull_meV_per_atom": 199, "magnetic_order": "ferromagnetic", "kind_of_order_is_decided_in_this_method": false}, "notes_on_the_results": {"notes": ["By Löwdin's projections, Cu's d orbitals hold 9.32 electrons, and dxy + dx²−y² − (dxz + dyz)/2 − dz² is −0.52, with z along the axis of Vzz. These counts move charge from anions to cations, so they compare only between sites with like neighbours, and to about 0.03 electron. A positive imbalance makes Vzz more positive, but uneven p orbitals, which aren't counted, often outweigh it.", "Where the asymmetry is near 1, Vzz's sign and axis say little.", "The remaining notes are on the crystal's structure and ground state.", "The magnetic order is undecided, since the lowest states are too close to rank with confidence.", "The gap depends on the order: in r²SCAN+rVV10 and on the same k-points, another state, with opposed spins and no net moment, has a gap that is 0.07 eV wider."]}, "run_times": {"this_property": ["r²SCAN+rVV10 single point with electric field gradients (66 atoms, 72 k-points, spin-polarised): 2.0 min on 16 vCPUs (Intel Xeon).", "r²SCAN+rVV10 single point (66 atoms, 72 k-points, spin-polarised): 3.9 min on 16 vCPUs (Intel Xeon).", "Together these used 94 vCPU-minutes."]}}